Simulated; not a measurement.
{"formula": "YNbO2(TeO3)2", "space_group": "Cmce", "property": "spin–orbit splittings at the band edges", "method": {"name": "r²SCAN with spin–orbit coupling", "program": "dft", "known_error": "In our tests on 11 semiconductors with no atom heavier than tellurium, r²SCAN's split-off energies were typically 5% under the measured ones (in Carrier and Wei, arXiv:cond-mat/0403409), while its gaps are usually too narrow, and its spin splittings have had only one test against measurement (Sakano et al., arXiv:1205.3005)."}, "notes": ["The bands, and so the gap, were made self-consistent with spin–orbit coupling, with no atom moved.", "The crystal has an inversion, which with time reversal keeps every level twofold, so no band's spins are split.", "Coordinates of k are in the reciprocal axes of the conventional cell.", "The remaining notes are on the crystal's structure and ground state.", "The gap in r²SCAN is typically 20 to 30% too narrow, by our tests."], "structure": {"cell": {"a": 7.616, "b": 8.015, "c": 21.968}, "sites": [["Y", "8d", 0.2476, 0, 0], ["Nb", "8e", 0.25, 0.0043, 0.25], ["Te", "8f", 0, 0.1781, 0.1307], ["Te", "8f", 0, 0.1922, 0.3936], ["O", "8e", 0.25, 0.2793, 0.25], ["O", "8f", 0, 0.0153, 0.5645], ["O", "8f", 0, 0.0289, 0.2703], ["O", "8f", 0, 0.0707, 0.0555], ["O", "16g", 0.1858, 0.0403, 0.1605], ["O", "16g", 0.1902, 0.2424, 0.9432]], "relaxed_in": "r²SCAN", "starting_structure": "a calculated one from the Materials Project"}, "values": {"r²SCAN_gap_without_the_coupling_eV": 2.98, "r²SCAN_gap_with_the_coupling_eV": 2.96, "valence_top_at": "Γ", "conduction_bottom_at": "near k = (0.92, 0, 0)", "valence_spin_splitting_meV": 0, "valence_spin_splitting_coefficient_α_eV_Å": 0, "conduction_spin_splitting_meV": 0, "conduction_spin_splitting_coefficient_α_eV_Å": 0}, "ground_state": {"method": "r²SCAN", "program": "dft", "energy_above_hull_meV_per_atom": 0, "magnetic_order": "none"}, "notes_on_the_results": {"notes": ["Without the coupling, neither edge is a threefold level that lies clear of the other bands, so no split-off energy is given."]}, "run_times": {"this_property": ["r²SCAN+SOC single point with band energies (48 atoms, 16 k-points, with a search for the band edges over many further k-points): 49 s on 16 vCPUs (AMD EPYC)."]}}